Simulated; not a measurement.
{"series": "a molecule that passivates one dangling bond and frees an H atom (at H121, a dangling bond on Ga, backed by two As and one O) in a stack of Al₂O₃ on Ga-terminated GaAs(001), by the molecule", "what_changes": "the molecule", "about": "These values are gathered from the members' own records, and the series may have further members that aren't given here. A pair of members is compared in the methods that have both. The methods disagree on it if two put it in opposite orders, each by more than any stated margin, and it's otherwise too close to tell if one is within that margin. Signs are counted likewise. A percentage is null where the mean size is within the margin. Agreement between methods doesn't show that they're right.", "quantities": [{"quantity": "the barrier from the start, in eV", "methods_and_checks": ["Plane-wave PAW DFT, with waves that fade out about a cutoff of 510 eV and end at 561, the one k-point (¼, ¼, ¼) and 0.01 eV of Gaussian smearing. A learned potential proposed each route, and r²SCAN and HSE06 each relaxed its ends and its elastic band, unless a member's note says otherwise. The other hybrids are single points on HSE06's path, and the other functionals on r²SCAN's. Each member has its own lowest route, so the partner atoms can differ, as well as what the series changes. A route has a start and an end. Each is this route's own local minimum, with the reactants or the products side by side, and their lowest form can lie well under it. A site alone was relaxed once from the clean stack's structure, with no search for lower forms. Against 10 measured activation energies of H₂'s reaction with dangling bonds and of the H's loss, with zero-point terms, HSE06 was 0.35 eV off on average (16% of their size). That missed our marks, but beat predicting no change between like cases. The others' mean misses were: HISS 0.36 eV (17%), r²SCAN 0.39 eV (18%). At the Si and Ge of a channel, its barriers counted from H₂ in the gas were on average 0.33 eV too low (21%), and its energies to free an H atom 0.48 eV too high (18%). Some of the measured barriers count from H₂ dissolved in the oxide, which could move that first error by 0.1 eV (6%) either way. Those are all in Si, SiGe, SiC or SiO₂, and no other material's, passivant's or step's energy was checked."], "members": [{"member": "HF", "note": "In HSE06 and r²SCAN the H that is given off ends bonded to O122, and not as a free atom. In r²SCAN the top is that of the reactants' approach, and F258–H259 breaks between later images, so no rates are given. ", "HSE06": 0.08, "HISS": 0.1, "LC-ωPBE": 0.12, "r²SCAN": 0.11, "r²SCAN+rVV10": 0.11, "RPBE": 0.09}, {"member": "H₂", "note": "In HSE06 and r²SCAN the H that is given off ends bonded to Ga6, and not as a free atom.", "HSE06": 0.63, "HISS": 0.65, "LC-ωPBE": 0.65, "r²SCAN": 0.58, "r²SCAN+rVV10": 0.6, "RPBE": 0.71}], "agreement": {"margin": 0.05, "all methods": {"on_each_member's_sign": {"agree": 2, "disagree": 0}, "on_each_pair's_order": {"agree": 1, "disagree": 0}}, "HISS against HSE06": {"on_each_member's_sign": {"agree": 2, "disagree": 0}, "on_each_pair's_order": {"agree": 1, "disagree": 0}, "mean_difference": 0.02, "mean_absolute_difference_as_percent_of_the_mean_size": 5.6, "mean_absolute_difference_in_changes_between_members_as_percent_of_their_mean_size": 0.0}, "LC-ωPBE against HSE06": {"on_each_member's_sign": {"agree": 2, "disagree": 0}, "on_each_pair's_order": {"agree": 1, "disagree": 0}, "mean_difference": 0.03, "mean_absolute_difference_as_percent_of_the_mean_size": 8.5, "mean_absolute_difference_in_changes_between_members_as_percent_of_their_mean_size": 3.6}, "r²SCAN against HSE06": {"on_each_member's_sign": {"agree": 2, "disagree": 0}, "on_each_pair's_order": {"agree": 1, "disagree": 0}, "mean_difference": -0.01, "mean_absolute_difference_as_percent_of_the_mean_size": 11.3, "mean_absolute_difference_in_changes_between_members_as_percent_of_their_mean_size": 14.5}, "r²SCAN+rVV10 against HSE06": {"on_each_member's_sign": {"agree": 2, "disagree": 0}, "on_each_pair's_order": {"agree": 1, "disagree": 0}, "mean_difference": 0.0, "mean_absolute_difference_as_percent_of_the_mean_size": 8.5, "mean_absolute_difference_in_changes_between_members_as_percent_of_their_mean_size": 10.9}, "RPBE against HSE06": {"on_each_member's_sign": {"agree": 2, "disagree": 0}, "on_each_pair's_order": {"agree": 1, "disagree": 0}, "mean_difference": 0.045, "mean_absolute_difference_as_percent_of_the_mean_size": 12.7, "mean_absolute_difference_in_changes_between_members_as_percent_of_their_mean_size": 12.7}}}, {"quantity": "the reverse barrier, in eV", "methods_and_checks": ["Plane-wave PAW DFT, with waves that fade out about a cutoff of 510 eV and end at 561, the one k-point (¼, ¼, ¼) and 0.01 eV of Gaussian smearing. A learned potential proposed each route, and r²SCAN and HSE06 each relaxed its ends and its elastic band, unless a member's note says otherwise. The other hybrids are single points on HSE06's path, and the other functionals on r²SCAN's. Each member has its own lowest route, so the partner atoms can differ, as well as what the series changes. A route has a start and an end. Each is this route's own local minimum, with the reactants or the products side by side, and their lowest form can lie well under it. A site alone was relaxed once from the clean stack's structure, with no search for lower forms. Against 10 measured activation energies of H₂'s reaction with dangling bonds and of the H's loss, with zero-point terms, HSE06 was 0.35 eV off on average (16% of their size). That missed our marks, but beat predicting no change between like cases. The others' mean misses were: HISS 0.36 eV (17%), r²SCAN 0.39 eV (18%). At the Si and Ge of a channel, its barriers counted from H₂ in the gas were on average 0.33 eV too low (21%), and its energies to free an H atom 0.48 eV too high (18%). Some of the measured barriers count from H₂ dissolved in the oxide, which could move that first error by 0.1 eV (6%) either way. Those are all in Si, SiGe, SiC or SiO₂, and no other material's, passivant's or step's energy was checked."], "members": [{"member": "HF", "note": "In HSE06 and r²SCAN the H that is given off ends bonded to O122, and not as a free atom. In r²SCAN the top is that of the reactants' approach, and F258–H259 breaks between later images, so no rates are given. ", "HSE06": 1.4, "HISS": 1.44, "LC-ωPBE": 1.19}, {"member": "H₂", "note": "In HSE06 and r²SCAN the H that is given off ends bonded to Ga6, and not as a free atom.", "HSE06": 0.56, "HISS": 0.76, "LC-ωPBE": 1.0, "r²SCAN": 0.5, "r²SCAN+rVV10": 0.49, "RPBE": 0.31}, {"member": "H₂O", "note": "In HSE06 and r²SCAN the H that is given off ends bonded to Ga6, and not as a free atom. In r²SCAN another route's start, with the reactants placed otherwise, lies 0.06 eV under this one's, so the barrier from there is that much higher. In r²SCAN another route's end, with the products placed otherwise, lies 0.06 eV under this one's, so the barrier from there is that much higher.", "HSE06": 0.55, "HISS": 0.76, "LC-ωPBE": 0.88, "r²SCAN": 0.51, "r²SCAN+rVV10": 0.5, "RPBE": 0.3}, {"member": "NH₃", "note": "In HSE06 and r²SCAN the H that is given off ends bonded to Ga6, and not as a free atom.", "HSE06": 0.43, "HISS": 0.56, "LC-ωPBE": 0.66, "r²SCAN": 0.39, "r²SCAN+rVV10": 0.39, "RPBE": 0.28}], "agreement": {"margin": 0.05, "all methods": {"on_each_member's_sign": {"agree": 4, "disagree": 0}, "on_each_pair's_order": {"agree": 3, "disagree": 0, "too_close_to_tell": 3}}, "HISS against HSE06": {"on_each_member's_sign": {"agree": 4, "disagree": 0}, "on_each_pair's_order": {"agree": 5, "disagree": 0, "too_close_to_tell": 1}, "mean_difference": 0.145, "mean_absolute_difference_as_percent_of_the_mean_size": 19.7, "mean_absolute_difference_in_changes_between_members_as_percent_of_their_mean_size": 19.9}, "LC-ωPBE against HSE06": {"on_each_member's_sign": {"agree": 4, "disagree": 0}, "on_each_pair's_order": {"agree": 5, "disagree": 0, "too_close_to_tell": 1}, "mean_difference": 0.198, "mean_absolute_difference_as_percent_of_the_mean_size": 41.2, "mean_absolute_difference_in_changes_between_members_as_percent_of_their_mean_size": 70.2}, "r²SCAN against HSE06": {"on_each_member's_sign": {"agree": 3, "disagree": 0}, "on_each_pair's_order": {"agree": 2, "disagree": 0, "too_close_to_tell": 1}, "mean_difference": -0.0467, "mean_absolute_difference_as_percent_of_the_mean_size": 9.1, "mean_absolute_difference_in_changes_between_members_as_percent_of_their_mean_size": 15.4}, "r²SCAN+rVV10 against HSE06": {"on_each_member's_sign": {"agree": 3, "disagree": 0}, "on_each_pair's_order": {"agree": 2, "disagree": 0, "too_close_to_tell": 1}, "mean_difference": -0.0533, "mean_absolute_difference_as_percent_of_the_mean_size": 10.4, "mean_absolute_difference_in_changes_between_members_as_percent_of_their_mean_size": 23.1}, "RPBE against HSE06": {"on_each_member's_sign": {"agree": 3, "disagree": 0}, "on_each_pair's_order": {"agree": 0, "disagree": 0, "too_close_to_tell": 3}, "mean_difference": -0.217, "mean_absolute_difference_as_percent_of_the_mean_size": 42.2, "mean_absolute_difference_in_changes_between_members_as_percent_of_their_mean_size": 76.9}}}, {"quantity": "the reaction energy, in eV", "methods_and_checks": ["Plane-wave PAW DFT, with waves that fade out about a cutoff of 510 eV and end at 561, the one k-point (¼, ¼, ¼) and 0.01 eV of Gaussian smearing. A learned potential proposed each route, and r²SCAN and HSE06 each relaxed its ends and its elastic band, unless a member's note says otherwise. The other hybrids are single points on HSE06's path, and the other functionals on r²SCAN's. Each member has its own lowest route, so the partner atoms can differ, as well as what the series changes. A route has a start and an end. Each is this route's own local minimum, with the reactants or the products side by side, and their lowest form can lie well under it. A site alone was relaxed once from the clean stack's structure, with no search for lower forms. Against 10 measured activation energies of H₂'s reaction with dangling bonds and of the H's loss, with zero-point terms, HSE06 was 0.35 eV off on average (16% of their size). That missed our marks, but beat predicting no change between like cases. The others' mean misses were: HISS 0.36 eV (17%), r²SCAN 0.39 eV (18%). At the Si and Ge of a channel, its barriers counted from H₂ in the gas were on average 0.33 eV too low (21%), and its energies to free an H atom 0.48 eV too high (18%). Some of the measured barriers count from H₂ dissolved in the oxide, which could move that first error by 0.1 eV (6%) either way. Those are all in Si, SiGe, SiC or SiO₂, and no other material's, passivant's or step's energy was checked."], "members": [{"member": "HF", "note": "In HSE06 and r²SCAN the H that is given off ends bonded to O122, and not as a free atom. In r²SCAN the top is that of the reactants' approach, and F258–H259 breaks between later images, so no rates are given. ", "HSE06": -1.31, "HISS": -1.34, "LC-ωPBE": -1.07}, {"member": "H₂", "note": "In HSE06 and r²SCAN the H that is given off ends bonded to Ga6, and not as a free atom.", "HSE06": 0.07, "HISS": -0.11, "LC-ωPBE": -0.35, "r²SCAN": 0.08, "r²SCAN+rVV10": 0.11, "RPBE": 0.4}], "agreement": {"margin": 0.05, "all methods": {"on_each_member's_sign": {"agree": 1, "disagree": 1}, "on_each_pair's_order": {"agree": 1, "disagree": 0}}, "HISS against HSE06": {"on_each_member's_sign": {"agree": 1, "disagree": 1}, "on_each_pair's_order": {"agree": 1, "disagree": 0}, "mean_difference": -0.105, "mean_absolute_difference_as_percent_of_the_mean_size": 15.2, "mean_absolute_difference_in_changes_between_members_as_percent_of_their_mean_size": 10.9}, "LC-ωPBE against HSE06": {"on_each_member's_sign": {"agree": 1, "disagree": 1}, "on_each_pair's_order": {"agree": 1, "disagree": 0}, "mean_difference": -0.09, "mean_absolute_difference_as_percent_of_the_mean_size": 47.8, "mean_absolute_difference_in_changes_between_members_as_percent_of_their_mean_size": 47.8}}}, {"quantity": "the top's height over the separated reactants, with the site neutral, any molecule in the gas and any carrier at the band edge of GaAs, in eV", "methods_and_checks": ["Plane-wave PAW DFT, with waves that fade out about a cutoff of 510 eV and end at 561, the one k-point (¼, ¼, ¼) and 0.01 eV of Gaussian smearing. A learned potential proposed each route, and r²SCAN and HSE06 each relaxed its ends and its elastic band, unless a member's note says otherwise. The other hybrids are single points on HSE06's path, and the other functionals on r²SCAN's. Each member has its own lowest route, so the partner atoms can differ, as well as what the series changes. A route has a start and an end. Each is this route's own local minimum, with the reactants or the products side by side, and their lowest form can lie well under it. A site alone was relaxed once from the clean stack's structure, with no search for lower forms. Against 10 measured activation energies of H₂'s reaction with dangling bonds and of the H's loss, with zero-point terms, HSE06 was 0.35 eV off on average (16% of their size). That missed our marks, but beat predicting no change between like cases. The others' mean misses were: HISS 0.36 eV (17%), r²SCAN 0.39 eV (18%). At the Si and Ge of a channel, its barriers counted from H₂ in the gas were on average 0.33 eV too low (21%), and its energies to free an H atom 0.48 eV too high (18%). Some of the measured barriers count from H₂ dissolved in the oxide, which could move that first error by 0.1 eV (6%) either way. Those are all in Si, SiGe, SiC or SiO₂, and no other material's, passivant's or step's energy was checked."], "members": [{"member": "HF", "note": "In HSE06 and r²SCAN the H that is given off ends bonded to O122, and not as a free atom. In r²SCAN the top is that of the reactants' approach, and F258–H259 breaks between later images, so no rates are given. ", "HSE06": 0.35, "HISS": 0.32, "LC-ωPBE": 0.31, "r²SCAN": 0.12, "r²SCAN+rVV10": -0.06, "RPBE": 0.73}, {"member": "H₂", "note": "In HSE06 and r²SCAN the H that is given off ends bonded to Ga6, and not as a free atom.", "HSE06": 0.97, "HISS": 0.94, "LC-ωPBE": 0.95, "r²SCAN": 0.85, "r²SCAN+rVV10": 0.76, "RPBE": 1.31}, {"member": "H₂O", "note": "In HSE06 and r²SCAN the H that is given off ends bonded to Ga6, and not as a free atom. In r²SCAN another route's start, with the reactants placed otherwise, lies 0.06 eV under this one's, so the barrier from there is that much higher. In r²SCAN another route's end, with the products placed otherwise, lies 0.06 eV under this one's, so the barrier from there is that much higher.", "HSE06": 0.75, "HISS": 0.69, "LC-ωPBE": 0.56, "r²SCAN": 0.39, "r²SCAN+rVV10": 0.18, "RPBE": 1.26}, {"member": "NH₃", "note": "In HSE06 and r²SCAN the H that is given off ends bonded to Ga6, and not as a free atom.", "HSE06": 1.34, "HISS": 1.2, "LC-ωPBE": 1.03, "r²SCAN": 1.0, "r²SCAN+rVV10": 0.74, "RPBE": 2.07}], "agreement": {"margin": 0.05, "all methods": {"on_each_member's_sign": {"agree": 3, "disagree": 1}, "on_each_pair's_order": {"agree": 4, "disagree": 0, "too_close_to_tell": 2}}, "HISS against HSE06": {"on_each_member's_sign": {"agree": 4, "disagree": 0}, "on_each_pair's_order": {"agree": 6, "disagree": 0}, "mean_difference": -0.065, "mean_absolute_difference_as_percent_of_the_mean_size": 7.6, "mean_absolute_difference_in_changes_between_members_as_percent_of_their_mean_size": 11.3}, "LC-ωPBE against HSE06": {"on_each_member's_sign": {"agree": 4, "disagree": 0}, "on_each_pair's_order": {"agree": 6, "disagree": 0}, "mean_difference": -0.14, "mean_absolute_difference_as_percent_of_the_mean_size": 16.4, "mean_absolute_difference_in_changes_between_members_as_percent_of_their_mean_size": 32.0}, "r²SCAN against HSE06": {"on_each_member's_sign": {"agree": 4, "disagree": 0}, "on_each_pair's_order": {"agree": 6, "disagree": 0}, "mean_difference": -0.263, "mean_absolute_difference_as_percent_of_the_mean_size": 30.8, "mean_absolute_difference_in_changes_between_members_as_percent_of_their_mean_size": 26.0}, "r²SCAN+rVV10 against HSE06": {"on_each_member's_sign": {"agree": 3, "disagree": 1}, "on_each_pair's_order": {"agree": 5, "disagree": 0, "too_close_to_tell": 1}, "mean_difference": -0.448, "mean_absolute_difference_as_percent_of_the_mean_size": 52.5, "mean_absolute_difference_in_changes_between_members_as_percent_of_their_mean_size": 41.7}, "RPBE against HSE06": {"on_each_member's_sign": {"agree": 4, "disagree": 0}, "on_each_pair's_order": {"agree": 5, "disagree": 0, "too_close_to_tell": 1}, "mean_difference": 0.49, "mean_absolute_difference_as_percent_of_the_mean_size": 57.5, "mean_absolute_difference_in_changes_between_members_as_percent_of_their_mean_size": 40.8}}}, {"quantity": "the reaction energy between the separated reactants and products, in eV", "methods_and_checks": ["Plane-wave PAW DFT, with waves that fade out about a cutoff of 510 eV and end at 561, the one k-point (¼, ¼, ¼) and 0.01 eV of Gaussian smearing. A learned potential proposed each route, and r²SCAN and HSE06 each relaxed its ends and its elastic band, unless a member's note says otherwise. The other hybrids are single points on HSE06's path, and the other functionals on r²SCAN's. Each member has its own lowest route, so the partner atoms can differ, as well as what the series changes. A route has a start and an end. Each is this route's own local minimum, with the reactants or the products side by side, and their lowest form can lie well under it. A site alone was relaxed once from the clean stack's structure, with no search for lower forms. Against 10 measured activation energies of H₂'s reaction with dangling bonds and of the H's loss, with zero-point terms, HSE06 was 0.35 eV off on average (16% of their size). That missed our marks, but beat predicting no change between like cases. The others' mean misses were: HISS 0.36 eV (17%), r²SCAN 0.39 eV (18%). At the Si and Ge of a channel, its barriers counted from H₂ in the gas were on average 0.33 eV too low (21%), and its energies to free an H atom 0.48 eV too high (18%). Some of the measured barriers count from H₂ dissolved in the oxide, which could move that first error by 0.1 eV (6%) either way. Those are all in Si, SiGe, SiC or SiO₂, and no other material's, passivant's or step's energy was checked."], "members": [{"member": "HF", "note": "In HSE06 and r²SCAN the H that is given off ends bonded to O122, and not as a free atom. In r²SCAN the top is that of the reactants' approach, and F258–H259 breaks between later images, so no rates are given. ", "HSE06": 0.51, "HISS": 0.35, "LC-ωPBE": 0.22, "r²SCAN": 0.36, "r²SCAN+rVV10": 0.27, "RPBE": 0.87}, {"member": "H₂", "note": "In HSE06 and r²SCAN the H that is given off ends bonded to Ga6, and not as a free atom.", "HSE06": 1.31, "HISS": 1.19, "LC-ωPBE": 1.07, "r²SCAN": 1.39, "r²SCAN+rVV10": 1.36, "RPBE": 1.63}], "agreement": {"margin": 0.05, "all methods": {"on_each_member's_sign": {"agree": 2, "disagree": 0}, "on_each_pair's_order": {"agree": 1, "disagree": 0}}, "HISS against HSE06": {"on_each_member's_sign": {"agree": 2, "disagree": 0}, "on_each_pair's_order": {"agree": 1, "disagree": 0}, "mean_difference": -0.14, "mean_absolute_difference_as_percent_of_the_mean_size": 15.4, "mean_absolute_difference_in_changes_between_members_as_percent_of_their_mean_size": 5.0}, "LC-ωPBE against HSE06": {"on_each_member's_sign": {"agree": 2, "disagree": 0}, "on_each_pair's_order": {"agree": 1, "disagree": 0}, "mean_difference": -0.265, "mean_absolute_difference_as_percent_of_the_mean_size": 29.1, "mean_absolute_difference_in_changes_between_members_as_percent_of_their_mean_size": 6.3}, "r²SCAN against HSE06": {"on_each_member's_sign": {"agree": 2, "disagree": 0}, "on_each_pair's_order": {"agree": 1, "disagree": 0}, "mean_difference": -0.035, "mean_absolute_difference_as_percent_of_the_mean_size": 12.6, "mean_absolute_difference_in_changes_between_members_as_percent_of_their_mean_size": 28.7}, "r²SCAN+rVV10 against HSE06": {"on_each_member's_sign": {"agree": 2, "disagree": 0}, "on_each_pair's_order": {"agree": 1, "disagree": 0}, "mean_difference": -0.095, "mean_absolute_difference_as_percent_of_the_mean_size": 15.9, "mean_absolute_difference_in_changes_between_members_as_percent_of_their_mean_size": 36.2}, "RPBE against HSE06": {"on_each_member's_sign": {"agree": 2, "disagree": 0}, "on_each_pair's_order": {"agree": 1, "disagree": 0}, "mean_difference": 0.34, "mean_absolute_difference_as_percent_of_the_mean_size": 37.4, "mean_absolute_difference_in_changes_between_members_as_percent_of_their_mean_size": 5.0}}}]}